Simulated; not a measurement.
{"formula": "ScMnSi", "space_group": "P-62m", "property": "Bader charges", "method": {"name": "r²SCAN, with Bader's analysis of the density", "program": "our DFT code", "known_error": "In our tests on over 100 crystals, our DFT code's and VASP's mean charges of an element differed by 0.01 e in the median, and by about 0.3 e at most, in perchlorates, where our DFT code's match a calculation with all the electrons."}, "notes": ["Sites are numbered by element in the order of the structure's list, and are given only where an element's atoms differ by 0.05 e or more.", "A Bader charge is not an oxidation state: in a salt it's usually smaller, and in an alloy it also counts how the atoms share the space.", "Our own script averages the atoms' charges, and gives any maximum of the density on a bond between two like atoms of a non-metal or metalloid to those atoms.", "Electrons between the atoms, as in an electride, count as an atom's unless the density has a maximum there.", "The remaining notes are on the crystal's structure and ground state.", "A real form can lie above another if it is made at high pressure or temperature. DFT can also misrank two forms, as r²SCAN puts rutile above anatase, and hcp Co above bcc.", "r²SCAN can give a metal moments that are too large, or that the real one lacks, and can choose the wrong order.", "r²SCAN's large moments on Mn made several metals' volumes over 5% too large in our tests."], "caution": "The crystal's structure or ground state is in some doubt; see the notes after the results.", "values": {"mean_charges_e": {"Sc": 1.52, "Mn": 0.12, "Si": -1.64}, "charges_of_unlike_sites_e": {"Si1": -1.43, "Si2": -1.74}, "mean_basin_volumes_Å3": {"Sc": 11.1, "Mn": 15.0, "Si": 23.3}}, "structure": {"cell": {"a": 6.592, "c": 3.936}, "sites": [["Sc", "3f", 0.4218, 0, 0], ["Mn", "3g", 0.7608, 0, 0.5], ["Si", "1a", 0, 0, 0], ["Si", "2d", "1/3", "2/3", 0.5]], "relaxed_in": "r²SCAN", "starting_structure": "a calculated one from the Materials Project"}, "ground_state": {"method": "r²SCAN", "program": "our DFT code", "energy_above_hull_meV_per_atom": 8, "magnetic_order": "antiferromagnetic"}, "notes_on_the_results": {"notes": ["The remaining notes are on the crystal's structure and ground state.", "The crystal lies 8 meV per atom above another structure of this formula, one built by analogy with a form of ScFeSi, in space group Pnma.", "A non-collinear magnetic order, of which none was calculated, is likely to be lower.", "In its magnetic order, a distortion strains the crystal by up to 0.3% and shifts atoms by up to 0.02 Å, which is averaged out in the structure that is given."]}, "run_times": {"this_property": ["Our DFT code, r²SCAN single point with Bader charges (18 atoms, 324 k-points, spin-polarised): 1.9 min on 16 vCPUs (AMD EPYC)."]}}